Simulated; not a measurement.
{"property": "XPS core-level shifts at a defect", "host": "α-Al₂O₃", "formula": "Al2O3", "space_group": "R-3c", "defect": "Ga on a site of Al next to Si on a site of Al", "symbol": "Ga_Al–Si_Al(+1)", "charge": 1, "series": ["Core-level shifts of Ga in α-Al₂O₃", "Core-level shifts of Si in α-Al₂O₃", "Core-level shifts of the host's atoms around a guest on a site of Al next to Si on a site of Al in α-Al₂O₃"], "method": "Every value is calculated by DFT, and not measured, in the plane-wave PAW program VASP 6.6.1. The cell has 190 sites, on a lattice from r²SCAN in our DFT code, with one mean-value k-point, a cutoff of 410 eV, a finer grid for the density than usual and the PAW files Al_GW, Ga_d_GW, O and Si_GW. The start is the lowest state of this charge in an earlier search of many sites, shapes and spins, in r²SCAN and HSE06. Its relaxation is in the meta-GGA r²SCAN, as a closed shell. That state's bonds, charges and core levels are used to choose at most three atoms, within 5.5 Å of the defect. On that structure, r²SCAN, the screened hybrid HSE06 and the GGA PBEsol give each one's binding energy as the difference of two total energies (ΔSCF), without and with a whole core hole. Its electron leaves the cell, the valence electrons relax, and the atoms and the other core electrons are held. The hole has no spin, and there is no spin–orbit coupling. Such an energy holds a constant of the PAW file, so only its shift is given, from a reference in the same supercell. Our own code aligns each cell with the perfect one by its far atoms' core levels, and takes out the potential of a charged defect's images, as Kumagai and Oba's point charges (Phys. Rev. B 89, 195205) in the crystal's calculated static permittivity. Bader charges are from critic2, with the smooth valence density summed in the whole density's basins, so they can differ from all-electron ones. The warm-ups start from neutral atoms' density, which in a charged cell draws a harmless warning from VASP's mixer (BRMIX).", "definitions": "A positive shift is to a higher binding energy. It's that between two peaks of one sample, with one Fermi level, in the limit of few defects. A defect that moves the Fermi level also moves all the peaks together, which isn't counted. A charged defect's own potential is counted, with no screening by free carriers or by a nearby defect of the other sign. The initial-state part is from the Kohn–Sham core level in the ground state, and the screening part is the rest, which is negative where the electrons screen the hole better than at the reference. The final state is the one that an SCF with a closed shell reached, and there are no satellites, widths or intensities. Few atoms lie beside a dilute defect, so a shift doesn't show that its peak could be seen. A small v is a vacancy.", "lab_check": "This method missed its lab check, whose mark was a mean miss of 25%. On 36 shifts of a host's atom with one or two known bonds changed, r²SCAN's mean miss was 0.63 eV, or 56% of the measured shifts' mean size (59% in HSE06 and 52% in PBEsol). Of the 34 that were measured at 0.3 eV or more, it gave 33 the right sign and 1 almost no shift, but it gave the smaller shift of Si–H in silicon the wrong sign. All are lines of O, C, Si, Ge or As, so no metal's line was checked, and none was measured at a lone defect in a bulk crystal. They are of the same bond at a surface, at an interface or in a film, where its strain, screening and charge differ. Our shift was too large in 13 of the 14 where our defect was charged (mostly O–H), and too small in 15 of the 22 where it was neutral. On 6 shifts between two forms of a guest, mostly in heavily doped or implanted samples, r²SCAN's mean miss was 2.55 eV (89%), with every sign right. Most of that miss is from two shifts in SiO₂ between forms of opposite charge, which it made about 2.5 times too large.", "known_error": "In our tests in r²SCAN, a cell about twice as large moved 35 shifts at 16 charged defects by a mean 0.02 eV (1.5% of their mean size) and at most 0.08, and 12 shifts at 6 neutral ones by a mean 0.04 eV (6%) and at most 0.15, at a deep defect in silicon. A cutoff of 600 eV with harder PAW files for the light elements moved 20 shifts by a mean 0.01 eV (0.7%). Like atoms' core levels in the perfect cells differ by up to 0.04 eV, and mostly by under 0.01, so a shift of under 0.1 eV means little. Searching 61 defects again, with three times the random moves, found a lower state at 7 of their 183 stable charges (4%).", "notes": ["In our tests on a few gas molecules, the frozen core of this PAW file for Si made Si 2p shifts about 10% larger than all-electron ΔSCF's in PySCF with bonds to F or Cl, and about 20% with bonds to O."], "lines": [{"line": "Ga 2p", "atom": "Ga1", "which": "the defect's own Ga", "neighbours_in_r²SCAN": "6 O at 1.88 to 2.18 Å", "Bader_charge_in_r²SCAN_e": 1.98, "against": "the line of Ga_Al(0) in the same crystal", "shift_eV": {"r²SCAN": 0.45, "HSE06": 0.45, "PBEsol": 0.44}, "agreement_between_methods": "The three methods agree on the sign. They span 0.01 eV, or 2% of their mean size.", "parts_in_r²SCAN_eV": {"initial_state": 0.46, "screening": -0.01}, "alignment_and_images_included_in_r²SCAN_eV": 0.34, "reference_sites_in_r²SCAN": [{"neighbours": "6 O at 1.90 to 2.05 Å", "Bader_charge_e": 1.98}]}, {"line": "Si 2p", "atom": "Si2", "which": "the defect's own Si", "neighbours_in_r²SCAN": "6 O at 1.75 to 1.88 Å", "Bader_charge_in_r²SCAN_e": 3.23, "against": "the line of Si_Al(+1) in the same crystal", "shift_eV": {"r²SCAN": -0.06, "HSE06": -0.06, "PBEsol": -0.06}, "agreement_between_methods": "The three methods agree that it's within 0.1 eV of zero. They span 0.00 eV.", "parts_in_r²SCAN_eV": {"initial_state": -0.06, "screening": 0.0}, "alignment_and_images_included_in_r²SCAN_eV": 0.0, "reference_sites_in_r²SCAN": [{"neighbours": "6 O at 1.76 to 1.87 Å", "Bader_charge_e": 3.23}]}, {"line": "O 1s", "atom": "O3", "which": "the O whose bonds the defect changes most, or one of several such, which is on or near a site of its own, 1.8 Å from the nearest part of the defect", "neighbours_in_r²SCAN": "1 Si at 1.75 Å, 2 Al at 1.90 to 2.00 Å and 1 Ga at 2.18 Å", "Bader_charge_in_r²SCAN_e": -1.62, "against": "the line of O in the perfect crystal", "shift_eV": {"r²SCAN": 0.68, "HSE06": 0.69, "PBEsol": 0.65}, "agreement_between_methods": "The three methods agree on the sign. They span 0.04 eV, or 6% of their mean size.", "parts_in_r²SCAN_eV": {"initial_state": 0.88, "screening": -0.2}, "alignment_and_images_included_in_r²SCAN_eV": 0.35, "reference_sites_in_r²SCAN": [{"neighbours": "4 Al at 1.86 to 1.97 Å", "Bader_charge_e": -1.68}]}], "structure_in_r²SCAN": {"shape": "One Ga lies on a 6-fold site of Al, with 6 O at 1.88 to 2.18 Å. One Si lies on a 6-fold site of Al, with 6 O at 1.75 to 1.88 Å. Those two atoms are 3.61 Å apart.", "largest_force_eV_per_Å": 0.02, "triplet_above_the_closed_shell_at_this_structure_and_k_point_eV": 7.28, "nearest_and_most_shifted_atoms": {"columns": "atom, x, y and z (Å from the defect's middle), Bader charge (e), and initial-state shift (eV; Al 2p, Ga 2p, O 1s and Si 2p) from its own site in the perfect crystal, or for one of the defect's own atoms from its reference", "rows": ["Ga1 1.207 -0.684 1.154 +1.98 +0.46", "Si2 -1.207 0.684 -1.154 +3.23 -0.06", "O3 -0.380 -0.629 -0.337 -1.62 +0.88", "O4 -2.755 0.602 -0.310 -1.67 +0.91", "O5 -0.500 2.068 -0.311 -1.67 +0.92", "O6 -1.911 1.905 -2.379 -1.67 +0.91", "O7 0.207 0.686 -2.384 -1.67 +0.88", "O8 -1.912 -0.540 -2.389 -1.67 +0.88", "O9 2.911 -0.802 1.936 -1.57 +0.55", "O10 0.416 0.847 1.923 -1.57 +0.61", "O11 0.217 -2.106 1.909 -1.57 +0.65", "O12 1.905 -1.957 -0.273 -1.61 +0.47", "O13 1.902 0.592 -0.283 -1.61 +0.42", "Al14 -1.200 0.681 -3.798 +2.52 +0.47", "Al15 1.194 -0.699 -1.567 +2.52 +0.41", "Al16 -3.597 -0.701 -1.577 +2.52 +0.41"]}, "references": {"Ga_Al(0)": "One Ga lies on a 6-fold site of Al, with 6 O at 1.90 to 2.05 Å.", "Si_Al(+1)": "One Si lies on a 6-fold site of Al, with 6 O at 1.76 to 1.87 Å."}, "primitive_cell_Å": ["-4.7596 0.0000 0.0000", "2.3798 -4.1219 0.0000", "-2.3798 1.3740 4.3321"], "supercell_matrix": [[-2, -3, -1], [0, 2, -1], [3, 0, -1]], "nearest_image_Å": 12.7}, "run_times": ["r²SCAN relaxation in VASP, with core levels and a triplet's single point, 3 runs (190 atoms): 514 to 716 s each on 16 vCPUs (AMD EPYC, Intel Xeon).", "r²SCAN relaxation of the perfect cell in VASP, with core levels (190 atoms): 185 s on 16 vCPUs (Intel Xeon).", "r²SCAN single point in VASP, and its Bader charges in critic2, 4 runs (190 atoms): 351 to 488 s each on 16 vCPUs (AMD EPYC).", "r²SCAN single points without a core hole and with each, in VASP, from a semilocal warm-up, 4 runs (190 atoms): 357 to 1,209 s each on 16 vCPUs (AMD EPYC).", "HSE06 single point without a core hole, in VASP, from a semilocal warm-up, 4 runs (190 atoms): 898 to 1,335 s each on 16 vCPUs (AMD EPYC, Intel Xeon).", "HSE06 single point with a core hole, in VASP, from a semilocal warm-up, 6 runs (190 atoms): 847 to 1,433 s each on 16 vCPUs (AMD EPYC, Intel Xeon).", "PBEsol single points without a core hole and with each, in VASP, from a semilocal warm-up, 4 runs (190 atoms): 210 to 559 s each on 16 vCPUs (AMD EPYC, Intel Xeon).", "PBEsol single point without a core hole, in VASP, from a semilocal warm-up (190 atoms): 137 s on 16 vCPUs (AMD EPYC)."]}